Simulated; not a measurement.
{"formula": "Sb2S3", "space_group": "Pnma", "property": "a dopant's or impurity's charge states, levels and formation energy", "of": {"defect": "Ir on Sb's site", "site": ["Sb", "4c", 0.3524, 0.25, 0.9652]}, "series": ["Guests on Sb's site in Sb2S3 (Pnma)", "Ir on Sb's site in different crystals"], "results": {"r²SCAN+rVV10": {"method": {"name": "r²SCAN+rVV10 supercell at one k-point, searched from several starting structures in PBEsol, corrected for its size, and set against HSE06's band edges", "program": "VASP 6.6.1 for the supercells and the alignment of the band edges, and our DFT code for the host's permittivities, gap in HSE06 and competing phases, with our own scripts for the search, the relaxations and the size correction", "known_error": "As it's run here, against 33 measured levels of 4d and 5d metals on a site (21 in Si or Ge), this method was 0.18 eV off on average, or 14% of the gap (35% at worst), and mostly too high, where guessing mid-gap is 26% off. Any that it didn't find in the gap (5) count as at its edge. That passed our mark. The tests of the method as it's run here weren't blind: the calculation, and our rules for which values count, were refined after results on those cases had been seen, though nothing was fitted to them. Formation energies were checked only for 8 interstitial 3d metals in Si, and were 0.43 eV (16%) from measured ones on average, and mostly too low.", "formation_energies": "They are VASP's, and aren't shifted to our DFT code's, since no repeat in that code gave one. Only one of the host's elements is set by our DFT code's formation energy of the host. VASP's PAW files here are lighter, and on 247 binary compounds such files' formation energies differed from our DFT code's by 2% on average, but by up to 0.6 eV an ion in oxides."}, "values": {"stable_charges": null, "transition_levels": null, "formation_energy_with_fermi_level_at_valence_band_top_eV": null, "formation_energy_with_fermi_level_in_mid_gap_eV": null}}, "HSE06": {"method": {"name": "HSE06 supercell at one k-point, with the atoms relaxed from where r²SCAN+rVV10 left them after a search in PBEsol, and also from where the other hybrid did, and corrected for its size", "program": "Our DFT code, after the semilocal runs in VASP 6.6.1, with our own scripts for the search, the relaxations and the size correction", "known_error": "As it's run here, against 33 measured levels of 4d and 5d metals on a site (21 in Si or Ge), this method was 0.12 eV off on average, or 10% of the gap (32% at worst), and mostly too high, where guessing mid-gap is 26% off. Any that it didn't find in the gap (6) count as at its edge. That passed our mark. The tests of the method as it's run here weren't blind: the calculation, and our rules for which values count, were refined after results on those cases had been seen, though nothing was fitted to them."}, "values": {"stable_charges": null, "transition_levels": null}}, "DD-RSH-CAM": {"method": {"name": "DD-RSH-CAM supercell at one k-point, with the atoms relaxed from where r²SCAN+rVV10 left them after a search in PBEsol, and also from where the other hybrid did, and corrected for its size", "program": "Our DFT code, after the semilocal runs in VASP 6.6.1, with our own scripts for the search, the relaxations and the size correction", "known_error": "As it's run here, against 31 measured levels of 4d and 5d metals on a site (21 in Si or Ge), this method was 0.17 eV off on average, or 13% of the gap (32% at worst), and mostly too high, where guessing mid-gap is 25% off. Any that it didn't find in the gap (6) count as at its edge. That passed our mark. It gave no value for 2 more. The tests of the method as it's run here weren't blind: the calculation, and our rules for which values count, were refined after results on those cases had been seen, though nothing was fitted to them."}, "values": {"stable_charges": null, "transition_levels": null}}}, "explaining_quantities": {"about": "These are for the first supercell, and the charges that came out stable, except those whose energy is only an estimate. Each functional relaxes from the last one's structure, and stops once it's predicted to gain under 8 meV more (16 in r²SCAN, after its first step), so distances may be a few hundredths of an Å off its own minimum, or still the last one's. One k-point can split bonds that should be equal, by as much as 6% for a soft centre in a narrow gap, and so a splitting of that size doesn't show a real distortion. A guest's move off its site may be false too. Orbitals are Kohn–Sham ones at the supercell's one k-point, which misses the band edges, and count from that functional's own valence-band top with no correction for the cell's charge, so they aren't transition levels. The nearest atoms needn't all be bonded.", "host_band_edges_on_r²SCAN+rVV10's_structure_with_the_mean_potentials_aligned": {"r²SCAN+rVV10": {"valence_band_top_eV": 0.0, "conduction_band_bottom_eV": 1.45}, "HSE06": {"valence_band_top_eV": -0.23, "conduction_band_bottom_eV": 1.6}}, "r²SCAN+rVV10": {"moments_and_shares": "within VASP's atomic spheres", "nearest_atoms_of_the_replaced_atom_Å": {"S": [2.47, 2.68, 2.68, 2.84, 2.84]}, "by_charge": {"+1": {"is_settled": false, "nearest_atoms_Å": {"S": [2.34, 2.36, 2.36, 2.43, 2.44, 2.51]}, "guest_off_its_site_Å": 0.41, "largest_move_of_a_host_atom_Å": 1.02, "the_cell's_moment_μB": 1, "moment_on_the_guest_μB": 0.26, "highest_filled_orbital": {"eV": 0.07, "percent_on_the_guest": 27}, "lowest_empty_orbital": {"eV": 0.33, "percent_on_the_guest": 32}}, "0": {"is_settled": false, "nearest_atoms_Å": {"S": [2.33, 2.41, 2.41, 2.42, 2.42, 2.51]}, "guest_off_its_site_Å": 0.35, "largest_move_of_a_host_atom_Å": 1.05, "the_cell's_moment_μB": 0, "highest_filled_orbital": {"eV": 0.24, "percent_on_the_guest": 34}, "lowest_empty_orbital": {"eV": 1.56, "percent_on_the_guest": 10}}, "-2": {"is_settled": false, "nearest_atoms_Å": {"S": [2.34, 2.4, 2.41, 2.41, 2.41, 2.43]}, "guest_off_its_site_Å": 0.37, "largest_move_of_a_host_atom_Å": 1.22, "the_cell's_moment_μB": 0, "highest_filled_orbital": {"eV": 0.58, "percent_on_the_guest": 8}, "lowest_empty_orbital": {"eV": 1.62, "percent_on_the_guest": 9}}, "-4": {"is_settled": false, "nearest_atoms_Å": {"S": [2.35, 2.35, 2.4, 2.43, 2.43, 2.43]}, "guest_off_its_site_Å": 0.42, "largest_move_of_a_host_atom_Å": 1.26, "the_cell's_moment_μB": 0, "highest_filled_orbital": {"eV": 0.58, "percent_on_the_guest": 3}, "lowest_empty_orbital": {"eV": 1.74, "percent_on_the_guest": 2}}}}, "HSE06": {"moments_and_shares": "Hirshfeld's and Voronoi's, in our DFT code", "nearest_atoms_of_the_replaced_atom_Å": {"S": [2.44, 2.67, 2.67, 2.82, 2.83]}, "by_charge": {"+1": {"is_settled": false, "nearest_atoms_Å": {"S": [2.32, 2.33, 2.33, 2.43, 2.44, 2.48]}, "guest_off_its_site_Å": 0.4, "largest_move_of_a_host_atom_Å": 1.06, "the_cell's_moment_μB": 1, "highest_filled_orbital": {"eV": 0.0, "percent_on_the_guest": 11}, "lowest_empty_orbital": {"eV": 0.74, "percent_on_the_guest": 18}}, "0": {"is_settled": false, "nearest_atoms_Å": {"S": [2.31, 2.38, 2.39, 2.4, 2.41, 2.48]}, "largest_move_of_a_host_atom_Å": 1.1, "the_cell's_moment_μB": 0, "highest_filled_orbital": {"eV": 0.12, "percent_on_the_guest": 17}, "lowest_empty_orbital": {"eV": 2.06, "percent_on_the_guest": 4}}, "-2": {"is_settled": false, "nearest_atoms_Å": {"S": [2.33, 2.38, 2.38, 2.39, 2.4, 2.4]}, "guest_off_its_site_Å": 0.38, "largest_move_of_a_host_atom_Å": 1.28, "the_cell's_moment_μB": 0, "highest_filled_orbital": {"eV": 0.61, "percent_on_the_guest": 3}, "lowest_empty_orbital": {"eV": 2.07, "percent_on_the_guest": 2}}, "-4": {"is_settled": false, "nearest_atoms_Å": {"S": [2.33, 2.33, 2.38, 2.41, 2.41, 2.42]}, "guest_off_its_site_Å": 0.43, "the_cell's_moment_μB": 0, "highest_filled_orbital": {"percent_on_the_guest": 1}, "lowest_empty_orbital": {"eV": 2.16, "percent_on_the_guest": 1}}}}, "DD-RSH-CAM": {"moments_and_shares": "Hirshfeld's and Voronoi's, in our DFT code", "nearest_atoms_of_the_replaced_atom_Å": {"S": [2.44, 2.67, 2.67, 2.82, 2.83]}, "by_charge": {"+1": {"is_settled": false, "nearest_atoms_Å": {"S": [2.32, 2.32, 2.33, 2.43, 2.44, 2.48]}, "guest_off_its_site_Å": 0.42, "largest_move_of_a_host_atom_Å": 1.07, "the_cell's_moment_μB": 1, "moment_on_the_guest_μB": 0.18, "highest_filled_orbital": {"eV": -0.05, "percent_on_the_guest": 9}, "lowest_empty_orbital": {"eV": 0.75, "percent_on_the_guest": 14}}, "0": {"is_settled": false, "nearest_atoms_Å": {"S": [2.3, 2.38, 2.39, 2.4, 2.41, 2.5]}, "largest_move_of_a_host_atom_Å": 1.08, "the_cell's_moment_μB": 0, "highest_filled_orbital": {"eV": 0.05, "percent_on_the_guest": 12}, "lowest_empty_orbital": {"eV": 2.03, "percent_on_the_guest": 4}}, "-2": {"is_settled": false, "nearest_atoms_Å": {"S": [2.32, 2.38, 2.39, 2.39, 2.4, 2.41]}, "guest_off_its_site_Å": 0.38, "largest_move_of_a_host_atom_Å": 1.27, "the_cell's_moment_μB": 0, "highest_filled_orbital": {"eV": 0.59, "percent_on_the_guest": 2}, "lowest_empty_orbital": {"eV": 2.05, "percent_on_the_guest": 2}}, "-4": {"is_settled": false, "nearest_atoms_Å": {"S": [2.33, 2.33, 2.37, 2.41, 2.42, 2.42]}, "guest_off_its_site_Å": 0.42, "largest_move_of_a_host_atom_Å": 1.32, "the_cell's_moment_μB": 0, "highest_filled_orbital": {"eV": 0.58, "percent_on_the_guest": 1}, "lowest_empty_orbital": {"eV": 2.15, "percent_on_the_guest": 1}}}}}, "structure": {"host": {"relaxed_in": "r²SCAN+rVV10", "relaxed_by": "our DFT code", "cell": {"a": 11.467, "b": 3.841, "c": 11.223}, "sites": [["Sb", "4c", 0.029, 0.25, 0.1735], ["Sb", "4c", 0.3524, 0.25, 0.9652], ["S", "4c", 0.0497, 0.25, 0.6223], ["S", "4c", 0.2047, 0.25, 0.3092], ["S", "4c", 0.3759, 0.25, 0.561]], "starting_structure": "a calculated one from the Materials Project"}, "defect_in_r²SCAN+rVV10": {"supercell_vectors_Å": [[0.0, 0.0, -11.223], [0.0, -11.467, 0.0], [-11.522, 0.0, 0.0]], "the_16_nearest_atoms_from_the_guest_by_charge_Å": {"+1, not settled": [["S", -0.16, 2.12, -0.98], ["S", 1.61, 0.84, 1.51], ["S", 1.61, -0.66, -1.6], ["S", -1.77, -0.78, -1.47], ["S", -1.76, 0.73, 1.52], ["S", 0.81, -2.24, 0.78], ["Sb", 3.72, -0.15, 0.01], ["Sb", 1.75, 3.25, 0.74], ["Sb", -1.99, 3.16, 0.7], ["Sb", -3.82, -0.22, 0.09], ["Sb", 1.73, 1.33, -3.2], ["Sb", -2.06, 1.2, -3.11], ["S", -2.56, -2.82, 1.17], ["Sb", -0.48, -3.62, 2.29], ["S", 3.72, 2.1, -0.98], ["S", -0.16, 0.15, -4.43]], "0, not settled": [["S", -0.14, 2.1, -0.99], ["S", 1.64, 0.87, 1.53], ["S", 1.66, -0.67, -1.61], ["S", -1.74, -0.79, -1.48], ["S", -1.73, 0.74, 1.51], ["S", 0.85, -2.23, 0.78], ["Sb", 3.68, -0.23, 0.05], ["Sb", 1.78, 3.23, 0.7], ["Sb", -1.96, 3.16, 0.69], ["Sb", -3.79, -0.24, 0.1], ["Sb", 1.77, 1.29, -3.2], ["Sb", -2.04, 1.18, -3.13], ["S", -2.48, -2.83, 1.19], ["Sb", -0.39, -3.65, 2.3], ["S", 3.78, 2.04, -0.95], ["S", -0.44, -1.82, 4.04]], "-2, not settled": [["S", -0.13, 2.13, -0.96], ["S", -1.73, -0.79, -1.46], ["S", -1.71, 0.71, 1.54], ["S", 1.64, 0.84, 1.55], ["S", 1.68, -0.65, -1.6], ["S", 0.88, -2.15, 0.71], ["Sb", 3.67, -0.28, 0.09], ["Sb", -3.73, -0.36, 0.18], ["Sb", 1.79, 3.21, 0.77], ["Sb", -1.96, 3.13, 0.72], ["Sb", -2.02, 1.2, -3.07], ["Sb", 1.82, 1.31, -3.18], ["S", -2.52, -2.82, 1.2], ["S", -0.11, 0.17, -4.39], ["S", 3.82, 2.02, -0.88], ["Sb", 0.17, -3.78, 2.35]], "-4, not settled": [["S", 1.62, 0.83, 1.48], ["S", -0.19, 2.15, -0.94], ["S", 1.69, -0.67, -1.56], ["S", -1.68, 0.69, 1.61], ["S", 0.86, -2.15, 0.76], ["S", -1.8, -0.79, -1.43], ["Sb", -3.74, -0.32, 0.22], ["Sb", 3.75, -0.26, 0.16], ["Sb", 1.81, 1.35, -3.01], ["Sb", -1.96, 3.11, 0.9], ["Sb", 1.81, 3.25, 0.8], ["Sb", -2.01, 1.3, -3.06], ["S", -2.47, -2.78, 1.37], ["S", -0.08, 0.22, -4.3], ["S", 3.85, 2.02, -0.86], ["Sb", 0.22, -3.73, 2.48]]}}}, "notes": {"on all the methods": ["Charges from +2 to −4 were calculated, in a supercell of 60 atoms whose images lie 11.2 Å apart. There, at one mean-value k-point, away from Γ, VASP relaxed 95 defect structures with PBEsol, and then, with r²SCAN+rVV10, the best at each charge that the defect held. A relaxation stops, often at its first step in the second functional, once it is predicted to gain under 4 meV more in the first or 8 meV in the second (16 after its first step), and that gain is counted. One that runs out of steps may have up to 50 meV left. The size correction (after Kumagai and Oba) uses a static permittivity of 11 to 126 by axis. Each of two sites of Sb had its own search through the charges. The numbers here are for the site Sb2, on which the defect costs least in PBEsol at a charge of 0.", "The levels on the other site are only for information, and are from r²SCAN+rVV10's energies, counted from HSE06's valence-band top. On Sb1 it costs 0.33 eV more in mid-gap, and has (+5/+3) at 0.31 eV; (+3/0) at 0.41 eV; (0/−2) at 1.10 eV.", "An electron that might trap itself beside it wasn't sought.", "Only the nearest neighbours are listed, so longer bonds may be left out.", "An element's sites are numbered in the order in which the structure lists them.", "Every value leaves out spin–orbit coupling, which in r²SCAN+rVV10 narrows the host's gap by 0.06 eV (4%). It is strong in the 5d shell of Ir, so any level or spin that involves that shell is less sure.", "The host was relaxed with its symmetry kept. On a coarser k-mesh that both codes took, VASP's gap with the supercell's PAW files differs from our DFT code's in HSE06 by −0.042 eV (−2.3%), and in DD-RSH-CAM by −0.082 eV (−4.5%). The conduction-band bottom is set by our DFT code's gap, so depths below it from VASP's cells would change by as much against VASP's own.", "DD-RSH-CAM's share of exact exchange comes from the electronic permittivity in r²SCAN, and wasn't made self-consistent. Fitted to the screening in the random-phase approximation on r²SCAN's bands, its inverse range is 1.24 Å⁻¹.", "The search can miss a lower structure. In the quickest 59 settled defects of a random sample, twelve further random starting structures at each charge that they held lowered the least energy at some Fermi level by over 0.1 eV in 8, in r²SCAN's first supercell, and by up to 1.3 eV (26% of that gap). This record's search had no such random structures.", "These energies are the first supercell's alone, at one k-point. ", "To scale any error here, 0.1 eV is 5.5% of this crystal's gap in HSE06. The tests and other runs of ours that the methods' notes cite mostly used earlier builds of the programs."], "on r²SCAN+rVV10": ["The band edges are HSE06's, by our DFT code, 1.8 eV apart, with the top placed by VASP. Aligned by the mean electrostatic potential, HSE06's valence-band top lies 0.23 eV below r²SCAN+rVV10's, and its conduction-band bottom 0.15 eV above r²SCAN+rVV10's, whose gap is 1.45 eV with the supercell's settings. Unless it is said below, a deep level stays put while those edges move, so its depth changes by that edge's shift.", "The defect's levels aren't settled, since at a charge of +2 a rearrangement reached the far half of the cell. Started from the same rearrangement, the perfect supercell gains nothing that matters in PBEsol, so the rearrangement is the defect's own, and reaches too far for this cell.", "The study goes on without counting those runs of the defect, so none of the numbers below is settled. As the Fermi level rises through the gap, the defect's charge goes from +1 to 0, then −2, then −4. (+1/0) lies 0.51 eV above the valence-band top and 1.32 eV below the conduction-band bottom. (0/−2) lies 1.29 eV above the valence-band top and 0.53 eV below the conduction-band bottom. It takes more than one electron at once (negative U), and there the charge −3 lies 0.29 eV higher.", "At a charge of 0, it has 6 S at 2.33 to 2.51 Å, where Sb had 5 S at 2.47 to 2.84 Å, and lies 0.4 Å off the site, and one S atom has moved 1.1 Å towards the defect's site. At a charge of +1, with one unpaired electron and 33% of the atoms' spin on one Ir, it has 6 S at 2.34 to 2.51 Å, where Sb had 5 S at 2.47 to 2.84 Å, and lies 0.4 Å off the site, and one S atom has moved 1.0 Å towards the defect's site. At a charge of −2, it has 6 S at 2.34 to 2.43 Å, where Sb had 5 S at 2.47 to 2.84 Å, and lies 0.4 Å off the site, and one S atom has moved 1.2 Å towards the defect's site. At a charge of −4, it has 6 S at 2.35 to 2.43 Å, where Sb had 5 S at 2.47 to 2.84 Å, and lies 0.4 Å off the site, and one S atom has moved 1.3 Å towards the defect's site.", "Formation energy, not settled: 1.38 eV with the Fermi level in mid-gap (0.87 eV at the valence-band top and −0.65 eV at the conduction-band bottom), under the conditions of growth that favour the defect most, with chemical potentials, counted from the elements at 0 K, of −1.14 eV for Ir and −0.39 eV for Sb, in equilibrium with solid IrSbS₄ from Alexandria and solid IrSbS from the Materials Project. Where the energy is below zero, the defect would form until it had moved the Fermi level.", "At a charge of −4 the defect can capture a hole from the valence-band top, which frees 1.06 eV. Its luminescence isn't settled, since its levels aren't, so these numbers are only for information. The atoms then move, by 6.0 amu^½ Å in mass-weighted distance, and give 0.36 eV to phonons, so the emission peaks at 0.70 eV. By the forces that set off that motion, the phonons' mean energy is 12 meV, and so the Huang–Rhys factor is 29. That makes the band 0.16 eV wide at half its height in the cold, and 0.32 eV at 300 K. The two states' parabolas cross 0.34 eV up, which is the classical barrier to capture without light. Any error in HSE06's gap passes into these energies. This capture is at the level (−3/−4), 1.06 eV above the valence-band top and 0.77 eV below the conduction-band bottom. That isn't among the levels above, since the state at a charge of −3 misses being stable by 0.29 eV where it comes nearest. In that state, with one unpaired electron and 43% of the atoms' spin on one Sb and one S, it has 6 S at 2.34 to 2.44 Å, where Sb had 5 S at 2.47 to 2.84 Å, and lies 0.4 Å off the site, and one S atom has moved 1.2 Å towards the defect's site.", "At a charge of +2 at least one starting structure didn't settle, or moved atoms too far out for this cell, and is left out. Where Ir has a partly filled d or f shell, its levels are less sure, since r²SCAN misplaces such a shell. The search stops at a charge of −4, though the defect may have room for more electrons. So a level may be missing, and the formation energy too high where the Fermi level is high.", "These further numbers aren't settled. Another state at a charge of +2 isn't counted, since a rearrangement reached the far half of the cell. If it is counted, then by r²SCAN+rVV10's own states, at +2, +1, 0, −1, −2, −3 and −4, (+2/+1) lies 0.48 eV above the valence-band top.", "The chemical potentials rest on energies at 0 K in r²SCAN+rVV10, by our DFT code, of the elements, the host and any competing phases, each relaxed within its symmetry and searched for lower magnetic states in small cells. Those phases were picked from lists of known and predicted crystals by earlier calculations and learned potentials' estimates, so one may have been missed. Unmeasured cells that seem to be only the host with a little of the guest weren't counted.", "The potentials depend on a compound of which our lists have no measured structure. If it isn't really so stable, the defect would usually cost less."], "on HSE06": ["The defect's levels aren't settled, since at a charge of +2 a rearrangement reached the far half of the cell. Started from the same rearrangement, the perfect supercell gains nothing that matters in PBEsol, so the rearrangement is the defect's own, and reaches too far for this cell. The study goes on without counting those runs of the defect, so none of the numbers below is settled.", "Our DFT code then relaxed the perfect cell and ten of the defect's structures in HSE06, on the same lattice but without dispersion forces. The perfect cell's atoms moved by up to 0.03 Å, which gained 0.14 eV, and the defect's structures were given the same moves beforehand. The valence-band top and the gap of 1.84 eV are HSE06's by our DFT code for the crystal's own cell, whose atoms were relaxed likewise, but on a k-mesh and with its symmetry kept. That widened the gap by 0.01 eV.", "At each structure's end our DFT code searched for a lower electronic state, with the net spin free. The atoms were held in that search, so it can miss a state that is lower only once they have moved. For the states that count it found none more than 0.03 eV lower.", "At a charge of −3 the defect was also relaxed from the structure and spin that it has in DD-RSH-CAM, which gave no clearly lower state that it holds tightly.", "It takes more than one electron at once (negative U), and there the charge −3 lies 0.29 eV higher.", "At a charge of 0, it has 6 S at 2.31 to 2.48 Å, where Sb had 5 S at 2.43 to 2.83 Å, and lies 0.4 Å off the site, and one S atom has moved 1.1 Å towards the defect's site. At a charge of +1, with one unpaired electron and 63% of the atoms' spin on one Ir, two S and one Sb, it has 6 S at 2.32 to 2.48 Å, where Sb had 5 S at 2.43 to 2.83 Å, and lies 0.4 Å off the site, and one S atom has moved 1.1 Å towards the defect's site. At a charge of −2, it has 6 S at 2.33 to 2.40 Å, where Sb had 5 S at 2.43 to 2.83 Å, and lies 0.4 Å off the site, and one S atom has moved 1.3 Å towards the defect's site. At a charge of −4, it has 6 S at 2.33 to 2.42 Å, where Sb had 5 S at 2.43 to 2.83 Å, and lies 0.4 Å off the site, and one S atom has moved 1.4 Å towards the defect's site.", "The defect's own relaxation in HSE06 gained 0.02 eV at +2, 0.06 eV at +1, 0.04 eV at 0, 0.04 eV at −1, 0.04 eV at −2, 0.10 eV at −3 and 0.09 eV at −4.", "At a charge of −4 the defect can capture a hole from the valence-band top, which frees 1.07 eV. Its luminescence isn't settled, since its levels aren't, so these numbers are only for information. The atoms then move, by 7.5 amu^½ Å in mass-weighted distance, and give 0.53 eV to phonons, so the emission peaks at 0.55 eV. By the forces that set off that motion, the phonons' mean energy is 11 meV, and so the Huang–Rhys factor is 49. That makes the band 0.18 eV wide at half its height in the cold, and 0.39 eV at 300 K. The two states' parabolas cross 0.14 eV up, which is the classical barrier to capture without light. Any error in HSE06's gap passes into these energies. This capture is at the level (−3/−4), 1.07 eV above the valence-band top and 0.76 eV below the conduction-band bottom. That isn't among the levels above, since the state at a charge of −3 misses being stable by 0.29 eV where it comes nearest. In that state, with one unpaired electron and 48% of the atoms' spin on one Sb, it has 6 S at 2.33 to 2.41 Å, where Sb had 5 S at 2.43 to 2.83 Å, and lies 0.4 Å off the site, and one S atom has moved 1.3 Å towards the defect's site.", "At a charge of +2 at least one starting structure didn't settle, or moved atoms too far out for this cell, and is left out. Where Ir has a partly filled d or f shell, its levels are less sure, since its starting structures and spins come from semilocal functionals, and a hybrid too can misplace such a shell. The search stops at a charge of −4, though the defect may have room for more electrons. So a level may be missing where the Fermi level is high.", "These further numbers aren't settled. Another state at a charge of +2 isn't counted, since a rearrangement reached the far half of the cell before the hybrid's own relaxation. If it is counted, then by HSE06's own states, at +2, +1, 0, −1, −2, −3 and −4, (+2/0) lies 0.46 eV above the valence-band top."], "on DD-RSH-CAM": ["The defect's levels aren't settled, since at a charge of +2 a rearrangement reached the far half of the cell. Started from the same rearrangement, the perfect supercell gains nothing that matters in PBEsol, so the rearrangement is the defect's own, and reaches too far for this cell. The study goes on without counting those runs of the defect, so none of the numbers below is settled.", "Our DFT code then relaxed the perfect cell and ten of the defect's structures in DD-RSH-CAM, on the same lattice but without dispersion forces. The perfect cell's atoms moved by up to 0.03 Å, which gained 0.10 eV, and the defect's structures were given the same moves beforehand. The valence-band top and the gap of 1.81 eV are DD-RSH-CAM's by our DFT code for the crystal's own cell, whose atoms were relaxed likewise, but on a k-mesh and with its symmetry kept. That widened the gap by 0.01 eV. DD-RSH-CAM's share of exact exchange falls from 100% at short range to 9% at long range, which is the inverse of the crystal's electronic permittivity, and is half way between at 0.4 Å.", "At each structure's end our DFT code searched for a lower electronic state, with the net spin free. The atoms were held in that search, so it can miss a state that is lower only once they have moved. For the states that count it found none more than 0.03 eV lower.", "At a charge of −3 the defect was also relaxed from the structure and spin that it has in HSE06, which gave no clearly lower state that it holds tightly.", "As the Fermi level rises through the gap, the defect's charge goes from +1 to 0, then −2, then −4. (+1/0) lies 0.36 eV above the valence-band top and 1.45 eV below the conduction-band bottom. (0/−2) lies 1.33 eV above the valence-band top and 0.48 eV below the conduction-band bottom. It takes more than one electron at once (negative U), and there the charge −3 lies 0.31 eV higher.", "That puts (+1/0) 1.32 eV, (0/−2) 0.53 eV and (−2/−4) 0.48 eV below HSE06's conduction-band bottom.", "At a charge of 0, it has 6 S at 2.30 to 2.50 Å, where Sb had 5 S at 2.44 to 2.83 Å, and lies 0.4 Å off the site, and one S atom has moved 1.1 Å towards the defect's site. At a charge of +1, with one unpaired electron and 77% of the atoms' spin on one Ir, four S and one Sb, it has 6 S at 2.32 to 2.48 Å, where Sb had 5 S at 2.44 to 2.83 Å, and lies 0.4 Å off the site, and one S atom has moved 1.1 Å towards the defect's site. At a charge of −2, it has 6 S at 2.32 to 2.41 Å, where Sb had 5 S at 2.44 to 2.83 Å, and lies 0.4 Å off the site, and one S atom has moved 1.3 Å towards the defect's site. At a charge of −4, it has 6 S at 2.33 to 2.42 Å, where Sb had 5 S at 2.44 to 2.83 Å, and lies 0.4 Å off the site, and one S atom has moved 1.3 Å towards the defect's site.", "The defect's own relaxation in DD-RSH-CAM gained 0.02 eV at +2, 0.06 eV at +1, 0.03 eV at 0, 0.03 eV at −1, 0.03 eV at −2, 0.05 eV at −3 and 0.05 eV at −4.", "At a charge of −4 the defect can capture a hole from the valence-band top, which frees 1.05 eV. Its luminescence isn't settled, since its levels aren't, so these numbers are only for information. The atoms then move, by 6.4 amu^½ Å in mass-weighted distance, and give 0.44 eV to phonons, so the emission peaks at 0.62 eV. By the forces that set off that motion, the phonons' mean energy is 12 meV, and so the Huang–Rhys factor is 36. That makes the band 0.17 eV wide at half its height in the cold, and 0.36 eV at 300 K. The two states' parabolas cross 0.22 eV up, which is the classical barrier to capture without light. Any error in DD-RSH-CAM's gap passes into these energies. This capture is at the level (−3/−4), 1.05 eV above the valence-band top and 0.76 eV below the conduction-band bottom. That isn't among the levels above, since the state at a charge of −3 misses being stable by 0.31 eV where it comes nearest. In that state, with one unpaired electron and 34% of the atoms' spin on one Sb, it has 6 S at 2.33 to 2.42 Å, where Sb had 5 S at 2.44 to 2.83 Å, and lies 0.4 Å off the site, and one S atom has moved 1.3 Å towards the defect's site.", "At a charge of +2 at least one starting structure didn't settle, or moved atoms too far out for this cell, and is left out. Where Ir has a partly filled d or f shell, its levels are less sure, since its starting structures and spins come from semilocal functionals, and a hybrid too can misplace such a shell. The search stops at a charge of −4, though the defect may have room for more electrons. So a level may be missing where the Fermi level is high.", "These further numbers aren't settled. Another state at a charge of +2 isn't counted, since a rearrangement reached the far half of the cell before the hybrid's own relaxation. If it is counted, then by DD-RSH-CAM's own states, at +2, +1, 0, −1, −2, −3 and −4, (+2/0) lies 0.46 eV above the valence-band top."]}, "run_times": ["HSE06 single point, with a search for lower states, in our DFT code, 2 runs (60 atoms): 154 to 636 s each on 8 vCPUs (AMD EPYC, Intel Xeon).", "HSE06 relaxation, with a search for lower states, in our DFT code, 12 runs (60 atoms): 137 to 2,068 s each on 8 vCPUs (AMD EPYC, Intel Xeon).", "HSE06 band edges of the host in our DFT code, 2 runs (20 atoms): 23 to 29 s each on 16 vCPUs (AMD EPYC).", "HSE06 relaxation of the host's own cell in our DFT code (20 atoms): 162 s on 8 vCPUs (Intel Xeon).", "DD-RSH-CAM single point, with a search for lower states, in our DFT code, 2 runs (60 atoms): 320 to 517 s each on 8 vCPUs (Intel Xeon).", "DD-RSH-CAM relaxation, with a search for lower states, in our DFT code, 11 runs (60 atoms): 221 to 1,288 s each on 8 vCPUs (AMD EPYC, Intel Xeon).", "DD-RSH-CAM band edges of the host in our DFT code, 2 runs (20 atoms): 34 to 42 s each on 16 vCPUs (AMD EPYC).", "DD-RSH-CAM relaxation of the host's own cell in our DFT code (20 atoms): 129 s on 8 vCPUs (AMD EPYC)."]}